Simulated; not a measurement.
{"title": "Bi dissolved in Ir", "series": ["Bi in elemental metals, on the host's site", "Guests in Ir, on the host's site"], "method": "Plane-wave PAW DFT in our DFT code, in a neutral periodic cell of the ideal crystal, of fixed size, at 0 K, with no zero-point energy or spin–orbit coupling. The learned potential PET-OMat-S 1.0 proposed starting structures, and gives none of the values. r²SCAN relaxed them with quicker settings: a 2×2×2 k-mesh, a smearing of 0.2 eV, coarser grids, larger cores for a host's late metals, and plane waves that fade out around 390 eV. r²SCAN's energies are single points at those structures, on a 6×6×6 mesh (interpolated from a coarser one) with that cutoff at 570 eV and a search for lower electronic and magnetic states, and are extrapolated from a smearing of 0.1 eV to none. PBEsol, RPBE and optB86b-vdW gave single points on the coarse mesh, with spin only where r²SCAN has moments and with those structures stretched to each one's own lattice, and take r²SCAN's correction for the mesh.", "definitions": "A solution energy is that of putting one guest atom in the crystal, and is positive where that costs energy. The guest comes from rhombohedral Bi. A removed host atom joins the host. A relaxation volume is by how much the defect would swell a free crystal, from the cell's pressure. The strain energy is roughly what that swelling would take off the solution energy, and hasn't been taken off. A route's highest saddle includes the making of any vacancy, and so is its activation energy in equilibrium, along its easiest direction. Routes and sites that aren't listed aren't compared, and may be lower.", "known_errors": "These solution energies haven't been checked against measurements. In metals, solutes' activation energies by vacancies were on average 6% off the measured ones, and their differences 74%. That misses our mark for the differences. In tests, a final mesh 1.6 times as dense moved 9 solution energies by 0.03 eV on average (0.9% of their size, and 0.06 eV at most). Cells of twice the size moved 15 solution energies by 0.05 eV on average (1.4% of their size, and 0.19 eV at most). VASP in our DFT code's place moved 9 solution energies by 0.01 eV on average (0.3% of their size, and 0.03 eV at most).", "host": {"name": "Ir", "structure": "face-centred cubic", "space_group": "Fm-3m (225)", "r²SCAN lattice constants, Å": [3.845, 3.845, 3.845], "r²SCAN bulk modulus, GPa": 377, "supercell": "108 sites, at least 11.53 Å from their images"}, "sites": {"on the Ir site": {"solution energy, eV": {"r²SCAN": 2.93, "PBEsol": 2.83, "RPBE": 2.82, "optB86b-vdW": 2.78}, "agreement": "r²SCAN, PBEsol, RPBE and optB86b-vdW put it from 2.78 to 2.93 eV, a spread of 5% of r²SCAN's value.", "in r²SCAN": {"guest's nearest atoms' distances, Å": {"Ir": [2.78, 2.78, 2.79, 2.79, 2.79, 2.79, 2.79, 2.79, 2.79, 2.79, 2.79, 2.79]}, "guest's Bader charge, e": 0.95, "guest's Bader volume, Å³": 14.5, "guest's moment, μB": 0.0, "relaxation volume, Å³": 8.2, "those distances in the perfect crystal, Å": {"Ir": [2.72, 2.72, 2.72, 2.72, 2.72, 2.72, 2.72, 2.72, 2.72, 2.72, 2.72, 2.72]}, "guest's distance from the site, Å": 0.0, "largest move of a host atom, Å": 0.07, "strain energy of the fixed cell, eV": 0.05, "atoms around the guest (x y z from it, Å)": "Ir 1.97 1.97 0.00; Ir -1.97 1.97 0.00; Ir 1.97 0.00 1.97; Ir 0.00 -1.97 1.97; Ir 0.00 -1.97 -1.97; Ir 1.97 0.00 -1.97; Ir -1.97 0.00 1.97; Ir 0.00 1.97 -1.97; Ir -1.97 0.00 -1.97; Ir 0.00 1.97 1.97; Ir 1.97 -1.97 0.00; Ir -1.97 -1.97 0.00"}}}, "compared": {"each route's highest saddle over the guest on its lowest site, eV": {"by vacancies": {"r²SCAN": 3.47, "PBEsol": 3.8, "RPBE": 3.16, "optB86b-vdW": 3.53}}}, "run_times": ["r²SCAN relaxation of the perfect supercell, in our DFT code (108 atoms): 62 s on 16 vCPUs (AMD EPYC).", "r²SCAN single points at the full cutoff, on the fine mesh with a search for lower electronic states, and on the coarse mesh, in our DFT code (108 atoms): 1,034 s on 16 vCPUs (AMD EPYC).", "single points in PBEsol, RPBE, optB86b-vdW, in our DFT code (108 atoms): 226 s on 8 vCPUs (AMD EPYC).", "relaxations of a reference crystal or molecule in each functional, in our DFT code, 4 runs (1 to 6 atoms): 8 to 101 s each on 8 vCPUs (AMD EPYC, AMD EPYC 9755).", "a search for single sites' forms with the learned potential PET-OMat-S 1.0, which only proposes structures (108 atoms): 34 s on 4 vCPUs (Intel Xeon).", "r²SCAN relaxations of one site, in our DFT code (108 atoms): 91 s on 8 vCPUs (Intel Xeon 6975P-C).", "r²SCAN single points at the full cutoff, on the fine mesh with a search for lower electronic states, and on the coarse mesh, in our DFT code (108 atoms): 45 s on one H100.", "single points in PBEsol, RPBE, optB86b-vdW, in our DFT code (108 atoms): 18 s on one H100."]}